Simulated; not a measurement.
{"film": "amorphous As₂Se₃", "guest": "Al", "method": "Plane-wave PAW DFT in our DFT code, at Γ, in fixed periodic cells with one added atom of the guest. Many starts were proposed by a learned potential, and r²SCAN found every structure here, with a cutoff of 330 eV, coarse grids and a held total spin. Energies are single points at those structures, with a free spin and the program's search for lower electronic states, in r²SCAN, r²SCAN+rVV10 and PBEsol at 570 eV, and in HSE06 and DD-PBE0 at 510 eV. (The cutoffs are smooth, and the program's warnings quote their upper ends, 10% higher.) Another method may prefer another site, spin or path than r²SCAN's. DD-PBE0 is PBE0 with 1/ε∞ of exact exchange, here 0.13. A full shell with a wide gap was tested for a magnetic state only in r²SCAN. There is no spin–orbit coupling, and no thermal or zero-point term. A cell's highest filled and lowest empty Kohn–Sham levels are given where they lie at the guest, shifted for its images, which can put them outside the gap.", "cells": "The film is modelled by 6 periodic cells, with no surface, which were chosen from 10 for a low energy and a wide gap. First a learned NEP potential quenched them from the melt at a median rate of about 0.5 K/ps under 0.3 GPa, and the learned PET-MAD-S 1.6 annealed those. r²SCAN, in an earlier build of our DFT code, then aged each by keeping whichever of over 100 local disturbances lowered it, and r²SCAN+rVV10 relaxed it to zero stress. This record uses 2 of them.", "check_against_measurements": "We found no measured energy of solution or charge level to check these against. The charges missed their comparison: cells with Cu, Ag or Au are stablest at −1 at mid-gap, while tracers of all three drift as about +1 in the real glass. In HSE06, +1 lies under 0.1 eV higher (4% of the gap or less). The guest's Bader charge is nearly the same at both, so the glass holds the two further electrons. Ten ions' bonds in silica, two silicate glasses and As₂Se₃ were a mean of 3.7% from those in X-ray absorption, and mostly too long, which missed our mark of 3%. The measured ions have compensating charges nearby, which these lack, and six are in a glass of another composition.", "known_errors": "Cells scatter by a median 0.14 eV, and in 10 trials another seed's first search moved the stablest energy by a mean of 0.15 eV (each about 6% of a typical one), and at worst by 0.65 eV. In cells four times as large, 9 energies at charge +1 moved by a mean of 0.02 eV (about 1%), 16 at +2 by 0.10 eV (2%), and 10 at higher charges by 0.25 eV (5%), and at worst by 0.53 eV. About a tenth of charged sites have a potential that is centred away from the guest, and can be further off. VASP's r²SCAN, at the same structures, differed from 21 energies of solution by a mean of 0.04 eV (1.5%). A search twice as hard found a site over 0.1 eV lower for 16 of 81 charges, and ended that much higher for 3. Real films have rarer and deeper sites, and other defects, than a few small cells do, and their density may differ.", "film_alone": {"atoms_in_a_cell": {"As": 42, "Se": 63}, "density_g_per_cm3": 4.47, "r²SCAN_permittivity_at_Γ_as_a_median_of_three_cells": {"static": 10.57, "optical": 7.47}, "gap_at_Γ_eV": {"r²SCAN": 1.52, "r²SCAN+rVV10": 1.5, "PBEsol": 1.23, "HSE06": 2.0, "DD-PBE0": 2.0}, "flaws_summed_over_these_cells": {"As with 4 bonds": 1, "Se with 3 bonds": 2, "Se with 1 bonds": 1}}, "definitions": "An energy of solution is that of moving one atom from its own crystal (fcc Al, relaxed in each semilocal method on a dense mesh), or from the vacuum, to the lowest site found in a cell. Any electrons go to or from the middle of that method's gap. A real contact sets another Fermi level, and each eV higher adds the charge × 1 eV, so a negative energy needn't mean that the metal dissolves. A charge is the whole cell's, and needn't be the guest's oxidation state. Its images are corrected by Kumagai and Oba's scheme. Charges from 0 to +3 were tried. A learned potential relaxed over 100 starts in a cell, in its voids and its bonds, and at each charge r²SCAN relaxed the lowest few and some others. The guest replaces no atom, so a slow reaction with the film could end lower. A charge has values only if r²SCAN leaves no loose electron, hole or spin in the film in at least half of the cells, though the film's own bonds may take up or give a pair of electrons. A level under 0 or over the gap lies in a band. Two of the film's atoms count as bonded up to 0.33 Å over their covalent radii's sum, unless both are Si, Ge, B or P and they share two or more N, O or C neighbours. A bond is listed as broken or made only if their distance also changes by over 0.5 Å, and a metal's contacts with metals, Si or Ge aren't listed.", "stablest_charge_at_mid-gap": {"r²SCAN": "+1", "r²SCAN+rVV10": "+1", "PBEsol": "+1", "HSE06": "+1", "DD-PBE0": "+1"}, "its_mean_energy_of_solution_eV": {"from_its_crystal": {"r²SCAN": -1.61, "r²SCAN+rVV10": -1.69, "PBEsol": -1.51}, "from_the_free_atom": {"r²SCAN": -5.2, "r²SCAN+rVV10": -5.43, "PBEsol": -5.32, "HSE06": -4.99, "DD-PBE0": -4.89}}, "references'_moments_μB": {"the_free_atom": 1.0}, "mean_charge_levels_over_the_valence_edge_eV": {"r²SCAN": {"+3/+1": 0.02}, "r²SCAN+rVV10": {"+3/+1": 0.01}, "PBEsol": {"+3/+1": 0.0}, "HSE06": {"+3/+1": 0.3}, "DD-PBE0": {"+3/+1": 0.31}}, "methods_agree_on": {"the_stablest_charge": true, "the_sign_from_its_crystal": true, "the_sign_from_the_free_atom": true}, "by_charge": {"+1": {"mean_from_its_crystal_eV": {"r²SCAN": -1.61, "r²SCAN+rVV10": -1.69, "PBEsol": -1.51}, "mean_from_the_free_atom_eV": {"r²SCAN": -5.2, "r²SCAN+rVV10": -5.43, "PBEsol": -5.32, "HSE06": -4.99, "DD-PBE0": -4.89}, "r²SCAN_lowest_sites": {"cell 1": {"from_its_crystal_eV": -1.39, "the_same_in_VASP_6.6.1_eV": -1.38, "charge_correction_in_that_eV": 0.16, "film's_bonds_changed": {"broken": {"As–Se": 2, "Se–Se": 1}, "made": {"As–Se": 3}}, "neighbours_Å": "Se 2.37, Se 2.37, Se 2.44, Se 2.49", "guest's_Bader_charge_e": 2.2, "cell's_moment_μB": 0, "atoms_within_3.6_Å_of_the_guest_xyz": "Se 2.25 0.34 -0.65; Se -0.69 -0.11 2.26; Se -0.30 -1.98 -1.38; Se -1.06 2.23 -0.38; Se 1.98 -2.13 1.84; As 2.88 -1.99 -0.42"}, "cell 2": {"from_its_crystal_eV": -1.83, "charge_correction_in_that_eV": 0.1, "film's_bonds_changed": {"broken": {"As–Se": 6}, "made": {"As–Se": 4, "As–As": 1}}, "neighbours_Å": "Se 2.38, Se 2.38, Se 2.41, Se 2.47", "guest's_Bader_charge_e": 2.2, "cell's_moment_μB": 0, "atoms_within_3.6_Å_of_the_guest_xyz": "Se -1.88 1.38 0.47; Se 0.11 -2.14 -1.03; Se 1.56 0.66 -1.71; Se 1.49 0.18 1.97; As -2.41 -1.39 1.94; As -1.23 1.86 2.74; As 3.43 -0.59 0.66"}}}, "+3": {"mean_from_its_crystal_eV": {"r²SCAN": -0.12, "r²SCAN+rVV10": -0.22, "PBEsol": -0.28}, "mean_from_the_free_atom_eV": {"r²SCAN": -3.71, "r²SCAN+rVV10": -3.96, "PBEsol": -4.09, "HSE06": -3.59, "DD-PBE0": -3.51}, "r²SCAN_lowest_sites": {"cell 1": {"from_its_crystal_eV": 0.09, "the_same_in_VASP_6.6.1_eV": 0.1, "charge_correction_in_that_eV": 1.08, "film's_bonds_changed": {"broken": {"As–Se": 2}, "made": {"As–Se": 1}}, "neighbours_Å": "Se 2.38, Se 2.39, Se 2.49, Se 2.49", "guest's_Bader_charge_e": 2.2, "cell's_moment_μB": 0, "atoms_within_3.6_Å_of_the_guest_xyz": "Se -1.71 -0.72 -1.50; Se -0.01 -0.22 2.38; Se -0.12 2.44 -0.50; Se 2.23 -0.79 -0.78; As 1.43 2.59 1.46"}, "cell 2": {"from_its_crystal_eV": -0.33, "charge_correction_in_that_eV": 0.92, "film's_bonds_changed": {"broken": {"As–Se": 4}, "made": {"As–Se": 5}}, "neighbours_Å": "Se 2.35, Se 2.38, Se 2.43, Se 2.46", "guest's_Bader_charge_e": 2.22, "cell's_moment_μB": 0, "atoms_within_3.6_Å_of_the_guest_xyz": "Se 1.23 0.86 -1.81; Se -0.03 -2.17 -0.99; Se -2.03 0.95 0.94; Se 1.35 0.54 1.99; As -0.75 1.27 3.08; As -2.39 -1.49 1.98"}}}}, "charges_with_no_value": {"0": "In r²SCAN much of the spin lies in the film, away from the guest, in most or all of the cells.", "+2": "In r²SCAN much of the spin lies in the film, away from the guest, in most or all of the cells."}, "doubts": ["Some of these results are doubtful; see the notes after them."], "notes_on_the_results": {"doubts": ["At charge +1 in cell 1, the guest binds to or undoes a flaw of the cell's own (As with 4 bonds, Se with 3 bonds), which may hold some of the charge, and may be rarer in a real film.", "At charge +1 in cell 2, the guest binds to or undoes a flaw of the cell's own (Se with 1 bonds, Se with 3 bonds), which may hold some of the charge, and may be rarer in a real film.", "At charge +3 in cell 1, the guest binds to or undoes a flaw of the cell's own (As with 4 bonds), which may hold some of the charge, and may be rarer in a real film.", "At charge +3 in cell 2, the guest binds to or undoes a flaw of the cell's own (Se with 1 bonds, Se with 3 bonds), which may hold some of the charge, and may be rarer in a real film."]}, "run_times": ["relaxations with a learned potential, and not DFT, 16 runs (106 atoms): 6 to 25 s each on one shared H100.", "relaxations at each charge, in r²SCAN at the searches' cutoff, in our DFT code, 2 runs (106 atoms): 60 to 77 s each on one H100.", "single points in r²SCAN, then r²SCAN+rVV10, then PBEsol, with the search for lower states, in our DFT code, 6 runs (105 to 106 atoms): 141 to 531 s each on 8 vCPUs (AMD EPYC, AMD EPYC 9755).", "single points in HSE06, then DD-PBE0, with the search for lower states, in our DFT code, 2 runs (105 atoms): 23 to 62 s each on one H200.", "single points in HSE06, then DD-PBE0, with the search for lower states, in our DFT code, 4 runs (106 atoms): 49 to 56 s each on one H100.", "relaxations of the film with the guest taken out, in r²SCAN at the searches' cutoff, in our DFT code, 2 runs (105 atoms): 262 to 380 s each on 4 vCPUs (AMD EPYC 9755).", "single points in r²SCAN, with the search for lower states, in our DFT code (105 atoms): 550 s on 8 vCPUs (AMD EPYC 9755).", "the free atom in r²SCAN, in our DFT code (1 atoms): 227 s on 8 vCPUs (AMD EPYC).", "the free atom in r²SCAN+rVV10, in our DFT code (1 atoms): 298 s on 8 vCPUs (AMD EPYC).", "the free atom in PBEsol, in our DFT code (1 atoms): 52 s on 8 vCPUs (AMD EPYC).", "the free atom in HSE06, in our DFT code (1 atoms): 107 s on 8 vCPUs (AMD EPYC).", "the free atom in DD-PBE0, in our DFT code (1 atoms): 407 s on 8 vCPUs (AMD EPYC).", "the guest's own crystal, relaxed in r²SCAN, in our DFT code (1 atoms): 9 s on 8 vCPUs (AMD EPYC).", "the guest's own crystal, relaxed in r²SCAN+rVV10, in our DFT code (1 atoms): 8 s on 8 vCPUs (AMD EPYC).", "the guest's own crystal, relaxed in PBEsol, in our DFT code (1 atoms): 6 s on 8 vCPUs (AMD EPYC)."]}